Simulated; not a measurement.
{"formula": "Ag2PO3F", "space_group": "C2/c", "property": "surface energy and band edges", "of": {"face": "(0 0 1)", "termination": "half a plane of Ag, with F at 0.29 Å beneath it as cut"}, "method": {"name": "r²SCAN on a slab, with HSE06 for the band edges that are marked so", "program": "dft", "known_error": "In our tests on ten faces, ionisation energies were on average 0.4 eV off in HSE06 and 0.8 in r²SCAN, and up to 1.1 and 1.7 too low (MgO), and seven faces' affinities 0.3 and 0.4 eV off on average, and up to 0.9 and 1.2; the surface energy is untested."}, "notes": ["The cut leaves half of one plane on each side, and a face that ends in a whole plane can have very different values.", "The cut breaks 7.9 Ag–O (2.38 to 2.46 Å) bonds per nm², besides 11.8 Ag–F (2.78 to 2.90 Å) contacts, for the two new faces together.", "The slab is bare and stoichiometric. A learned potential (PET-OMat) chose its cut and starting positions, from which r²SCAN relaxed it, with its middle held. A reconstruction may have been missed.", "The remaining notes are on the crystal's structure and ground state.", "r²SCAN puts Cu's and Ag's filled d levels too high, so such a compound's gap is typically 0.8 to 1.5 eV too narrow, and can close."], "caution": "Some of these results are doubtful; see the notes after them.", "values": {"surface_energy_J_per_m2": 0.24, "ionisation_energy_eV": 6.55, "electron_affinity_eV": 5.15, "ionisation_energy_hse06_eV": 7.49, "electron_affinity_hse06_eV": 4.82, "gap_at_face_eV": 1.39, "tensile_surface_stress_averaged_over_directions_N_per_m": -0.3, "outer_atoms_move_out_from_slab_middle_A": {"Ag": -1.12}}, "structure": {"cell": {"a": 9.35, "b": 5.446, "c": 14.825, "beta": 84.83}, "sites": [["Ag", "4a", 0, 0, 0], ["Ag", "4e", 0, 0.0336, 0.25], ["Ag", "8f", 0.1255, 0.4466, 0.6768], ["P", "8f", 0.1947, 0.4506, 0.883], ["O", "8f", 0.0802, 0.2547, 0.8751], ["O", "8f", 0.1539, 0.1491, 0.1146], ["O", "8f", 0.1839, 0.3364, 0.3176], ["F", "8f", 0.1571, 0.4339, 0.4805]], "relaxed_in": "r²SCAN", "starting_structure": "a measured one from the Crystallography Open Database", "slab": {"atoms": 112, "thickness_A": 29.5, "surface_cell": {"a": 5.45, "b": 9.35, "gamma": 90.0}}}, "ground_state": {"method": "r²SCAN", "program": "dft", "energy_above_hull_meV_per_atom": 4, "magnetic_order": "none"}, "notes_on_the_results": {"notes": ["Relaxing moves O atoms by up to 1.2 Å, so the values are of a face that has rearranged, and may no longer end as it was cut."]}, "run_times": {"this_property": ["The learned potential PET-OMat, first guess at the structure, which DFT may not use (28 atoms): 11 s on 4 vCPUs (Intel Xeon).", "The learned potential PET-OMat, screening and relaxations of candidate slabs, 4 runs: from 3.6 min (at most 128 atoms, 1 face) to 16 min (at most 128 atoms, 14 faces) on 16 vCPUs (AMD EPYC), summing to 33 min.", "r²SCAN relaxation in a fixed cell, 6 runs (6 k-points, cell with vacuum): from 71 s (56 atoms, 11 steps) to 4.5 min (140 atoms, 6 steps) on 16 vCPUs (Intel Xeon), summing to 13 min.", "r²SCAN single point, 10 runs: from 19 s (56 atoms, 24 k-points) to 2.9 min (140 atoms, 8 k-points, cell with vacuum) on 16 vCPUs (Intel Xeon), summing to 10 min.", "r²SCAN single point (28 atoms, 48 k-points): 47 s on 4 vCPUs (Intel Xeon).", "r²SCAN single point with band energies, 2 runs (cell with vacuum): 3.7 min (112 atoms, 12 k-points, bands at 22 k-points) and 6.2 min (140 atoms, 8 k-points, bands at 18 k-points) on 16 vCPUs (Intel Xeon).", "r²SCAN single point with band energies, 2 runs (28 atoms, bands at 1 k-point): 22 s (30 k-points) and 27 s (42 k-points) on 4 vCPUs (Intel Xeon).", "HSE06 single point with band energies (28 atoms, 42 k-points, bands at 2 k-points): 70 s on 16 vCPUs (AMD EPYC).", "HSE06 single point, 2 runs (cell with vacuum): 4.0 min (56 atoms, 6 k-points) and 7.9 min (84 atoms, 3 k-points) on 16 vCPUs (Intel Xeon).", "Together these used 21 vCPU-hours.", "These runs were for 4 cuts of its faces together."]}}